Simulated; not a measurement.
{"subject": "Diffusion of one Sn adatom on bare wurtzite ZnO(10-10)", "series": ["Adatoms on bare wurtzite ZnO(10-10), in which the adatom changes", "Sn adatoms on bare faces of compounds and semiconductors, in which the substrate changes"], "substrate": "The cell has Zn₆₄O₆₄ and one adatom, in 12.90 × 10.39 Å at 90°, and is 24.8 Å high. The slab was cut from the bulk crystal, with 4 bilayers, of which the lowest 2 are held. Its back is bare. Its lattice constants are r²SCAN+rVV10's. The clean slab was relaxed in each semilocal method, also from one random shake, which found nothing lower by over 0.02 eV.", "method": {"r²SCAN+rVV10": "Plane-wave PAW in the DFT code, with a cutoff of 570 eV (the middle of a smooth one), 2 × 2 k-points shifted off Γ, Gaussian smearing of 0.01 eV extrapolated to zero, and a dipole correction. Spin is collinear, with a free moment. Each site and saddle is converged to 0.03 eV/Å on DFT's own forces, and each saddle's DFT curvature along its path is negative or nearly zero, unless a doubt says otherwise. Forces had an SCF tolerance of 1e-6 eV an atom, which is looser than the default. Each energy had the default, and the program's search for lower electronic states.", "rev-vdW-DF2": "Converged in the same way in the same cell, with a cutoff of 510 eV. r²SCAN+rVV10's points didn't give its barriers, so it had a search of its own, from those paths.", "PBEsol": "Converged in the same way in the same cell, with a cutoff of 510 eV. r²SCAN+rVV10's points didn't give its barriers, so it had a search of its own, from those paths.", "HSE06+D3(BJ)": "Single points on r²SCAN+rVV10's structures, at 510 eV, with the search for lower electronic states. D3 has its published weights, under which its coefficients can jump along a path, so the barriers are HSE06's without it. Only each route's highest saddle was repeated.", "search": "The learned potential PET-MAD-S v1.6.0 and then PET-OMat-S v1.0.0, corrected to this case's 71 r²SCAN+rVV10 points, proposed the structures. From 18 unlike places it found 4 sites and traced 9 paths between sites. Exchange with the surface's atoms isn't covered. Every energy here is DFT's, but which sites a saddle joins, and the stability of each point in other directions, rest on that corrected potential. One more round let routes stop at minima beneath the surface that lie above the lowest site, and gave no clearly lower route on the corrected potential.", "left_out": "The energies have no zero-point or thermal part, and no spin–orbit coupling. The cell is neutral, and the surface has no defects but those named."}, "known_errors": ["Against 87 measured barriers on flat faces, mostly of metals, r²SCAN+rVV10's median error is 26% (0.08 eV), more often too high than too low, which misses our mark of 20%. Between cases that share an adatom or a substrate and differ by over 0.1 eV, it has the right order in 169 of 186 pairs, with a mean error of 47% of the mean difference. The measurements have errors too, and those of different laboratories sometimes differ severalfold. Only 9 of them aren't on metals (Ge(001), Si(001), TiO2(110), graphene), and there the median error is 31% (0.09 eV), or 26% in PBEsol.", "Against 26 measured adsorption energies of metal atoms, nearly all on metals, r²SCAN+rVV10's median error is 26% (0.53 eV; always guessing the measured median gives 15%), and it binds too strongly in 21. That misses our mark of 10%.", "A harder search from other starts, begun on another potential, was made for 19 random cases of this sort (4 slower ones, on the less symmetric faces above all, had not ended, and may do worse). It changed 1 of 18 barriers by over 0.03 eV (+0.12 eV), and 3 more had a value in only one of the searches. Rearranged structures are only met by chance, and it met one over 0.1 eV below the usual search's lowest in 4 of those cases. In one its lowest site was 0.1 eV (3%) lower.", "Thicker or wider slabs of this sort weren't tried with an adatom."], "meanings": "An adsorption energy is from the clean slab and the free atom, and is negative where the atom binds. A barrier for hopping is the highest saddle on the lowest route that was found from the adatom's lowest site to a copy of it, less that site's energy. A structure counts as rearranged, and not as a site, if an atom of the slab has left its place, or if the adatom lies over 2 Å below where it would touch the slab from above (by covalent radii).", "doubts": ["Some of these results are doubtful; see the notes after them."], "energies_eV": {"barrier for hopping, in the easiest direction": {"r²SCAN+rVV10": 0.244, "rev-vdW-DF2": 0.207, "PBEsol": 0.221, "HSE06": 0.425}, "barrier for hopping, in any other direction": {"r²SCAN+rVV10": 1.371, "rev-vdW-DF2": 1.5, "PBEsol": 1.477, "HSE06": 1.374}, "adsorption energy": {"r²SCAN+rVV10": -2.613, "rev-vdW-DF2": -2.737, "PBEsol": -2.672, "HSE06+D3(BJ)": -2.512}, "adsorption energy in the rearranged structure": {"r²SCAN+rVV10": -3.0}}, "agreement_between_methods": ["The barrier for hopping spans 0.218 eV among these 4 methods, or 79% of their mean size.", "The adsorption energy spans 0.225 eV among these 4 methods, or 9% of their mean size.", "They agree on the sign of each energy that more than one of them gives."], "rates_per_second": {"about": "At 25, 100, 250 and 400 °C, for crossing one copy of that saddle from the site that its barrier counts from, by transition-state theory with no tunnelling or recrossing. Every method takes r²SCAN+rVV10's prefactors, which treat the adatom alone, on a held slab, as a quantum harmonic oscillator. The prefactors haven't been checked against measurements, and an error of 0.1 eV in a barrier changes a rate 49-fold at 25 °C and 5.6-fold at 400 °C.", "hopping, in the easiest direction": {"prefactor": "1.3e13, 1.3e13, 1.3e13, 1.3e13 (assumed to be that for hopping in any other direction, so these rates may be tenfold off or more)", "r²SCAN+rVV10": "9.9e8, 6.6e9, 5.7e10, 1.9e11", "rev-vdW-DF2": "4.2e9, 2.1e10, 1.3e11, 3.6e11", "PBEsol": "2.4e9, 1.3e10, 9.5e10, 2.8e11", "HSE06": "8.6e5, 2.4e7, 1.0e9, 8.4e9", "fastest_over_slowest": "4.8e3, 8.8e2, 1.3e2, 43"}, "hopping, in any other direction": {"prefactor": "1.3e13, 1.3e13, 1.3e13, 1.3e13 (from vibrations of 2.5, 3.4 and 5.0 THz at the site, and 1.3 and 2.6 THz across the saddle)", "r²SCAN+rVV10": "8.8e-11, 3.9e-6, 7.9e-1, 6.9e2", "rev-vdW-DF2": "5.8e-13, 7.1e-8, 4.5e-2, 7.5e1", "PBEsol": "1.4e-12, 1.5e-7, 7.6e-2, 1.1e2", "HSE06": "7.8e-11, 3.6e-6, 7.4e-1, 6.6e2", "fastest_over_slowest": "1.5e2, 55, 17, 9.2"}}, "routes_in_r²SCAN+rVV10": {"barrier for hopping, in the easiest direction": "The route runs along [1-210]. On the corrected potential the route has 3 moves, of 2.4, 0.4 and 0.4 Å, and advances by (-3.2, 0.0) Å. At its highest saddle it is mostly the surface's atoms that move.", "barrier for hopping, in any other direction": "The route runs across [1-210]. On the corrected potential the route has 2 moves, of 0.9 and 4.3 Å, and advances by (0.0, 5.2) Å."}, "sites_and_saddles_in_r²SCAN+rVV10": {"lowest site": {"nearest_neighbours_A": "1 O at 2.13, 1 O at 2.39, 1 Zn at 2.70, 1 Zn at 2.93", "height_over_the_clean_slab's_outermost_atom_A": 1.66, "most_displaced_atom_of_the_slab": "O, by 0.99 Å, with its neighbours 1 Zn at 2.00, 1 Zn at 2.02, 1 Zn at 2.08, 1 Sn at 2.13 Å", "adatom's_Bader_charge_e": 0.84, "adatom's_Hirshfeld_moment_muB": 0.0, "highest_filled_and_lowest_empty_level_at_the_sampled_k_points_from_the_vacuum_eV": {"r²SCAN+rVV10": [-4.92, -4.04], "HSE06+D3(BJ)": [-5.05, -3.62]}, "atoms_around_the_adatom_A": "Sn 0.00 0.00 0.00; O 1.07 1.07 -1.49; O -1.80 -0.01 -1.57; Zn 1.09 -1.99 -1.46; Zn -0.46 0.83 -2.78; Zn -1.96 -1.86 -2.04; O -0.36 -2.62 -2.70; Zn 2.81 0.74 -2.43; Zn 1.15 3.12 -1.86; O -0.60 2.75 -2.77"}, "saddle of the hop in the easiest direction": {"energy_over_the_lowest_site_eV": 0.244, "nearest_neighbours_A": "1 O at 2.17, 1 O at 2.20, 1 Zn at 2.92, 1 Zn at 2.94, 1 Zn at 3.14", "height_over_the_clean_slab's_outermost_atom_A": 1.68, "most_displaced_atom_of_the_slab": "Zn, by 0.34 Å", "adatom's_Bader_charge_e": 0.78, "adatom's_Hirshfeld_moment_muB": 0.44, "highest_filled_and_lowest_empty_level_at_the_sampled_k_points_from_the_vacuum_eV": {"r²SCAN+rVV10": [-3.96, -3.85], "HSE06+D3(BJ)": [-3.79, -3.57]}, "adatom's_rough_share_of_the_motion_along_the_path": 0.12, "atoms_around_the_adatom_A": "Sn 0.00 0.00 0.00; O 1.39 0.15 -1.65; O -1.52 0.08 -1.59; Zn 1.45 -1.84 -1.73; Zn -0.09 0.78 -2.84; Zn -1.66 -1.82 -1.94; O -0.07 -2.49 -2.74; O -0.09 2.70 -2.65; Zn 3.13 0.71 -2.47; Zn -3.27 0.71 -2.45"}, "saddle of the hop in another direction": {"energy_over_the_lowest_site_eV": 1.371, "nearest_neighbours_A": "2 Zn at 2.83", "height_over_the_clean_slab's_outermost_atom_A": 2.11, "most_displaced_atom_of_the_slab": "Zn, by 0.20 Å", "adatom's_Bader_charge_e": 0.34, "adatom's_Hirshfeld_moment_muB": 1.29, "cell's_moment_muB": 2.0, "highest_filled_and_lowest_empty_level_at_the_sampled_k_points_from_the_vacuum_eV": {"r²SCAN+rVV10": [-4.99, -4.04], "HSE06+D3(BJ)": [-5.28, -3.69]}, "adatom's_rough_share_of_the_motion_along_the_path": 0.93, "atoms_around_the_adatom_A": "Sn 0.00 0.00 0.00; Zn 1.58 0.47 -2.29; Zn -1.58 0.47 -2.29; O 0.00 -0.25 -3.19; O 1.59 2.34 -2.09; O -1.59 2.34 -2.09; Zn 0.00 -2.19 -2.99; O 1.59 -2.80 -2.08; O -1.59 -2.80 -2.08; Zn 0.00 2.96 -2.96"}, "other site 1": {"energy_over_the_lowest_site_eV": 0.24, "nearest_neighbours_A": "2 O at 2.18, 1 Zn at 2.94, 2 Zn at 3.11", "height_over_the_clean_slab's_outermost_atom_A": 1.69, "most_displaced_atom_of_the_slab": "Zn, by 0.35 Å", "adatom's_Bader_charge_e": 0.76, "adatom's_Hirshfeld_moment_muB": 0.57, "atoms_around_the_adatom_A": "Sn 0.00 0.00 0.00; O -1.45 0.05 -1.63; O 1.46 0.05 -1.63; Zn 0.00 0.73 -2.84; Zn 1.59 -1.87 -1.92; Zn -1.58 -1.87 -1.92; O 0.00 -2.56 -2.72; O 0.00 2.64 -2.66; Zn 3.21 0.64 -2.47; Zn -3.21 0.64 -2.47"}, "other site 2": {"energy_over_the_lowest_site_eV": 0.271, "nearest_neighbours_A": "1 O at 2.17, 1 O at 2.51, 1 Zn at 2.86, 1 Zn at 2.88", "height_over_the_clean_slab's_outermost_atom_A": 1.65, "most_displaced_atom_of_the_slab": "Zn, by 0.71 Å", "adatom's_Bader_charge_e": 0.69, "adatom's_Hirshfeld_moment_muB": 0.0, "highest_filled_and_lowest_empty_level_at_the_sampled_k_points_from_the_vacuum_eV": {"r²SCAN+rVV10": [-4.5, -4.03]}, "atoms_around_the_adatom_A": "Sn 0.00 0.00 0.00; O 1.07 -0.84 -1.69; O -1.86 -0.67 -1.54; Zn -0.46 -0.09 -2.83; Zn 0.94 2.35 -1.37; O -0.52 1.81 -2.77; Zn 1.16 -2.70 -2.03; Zn 2.79 -0.14 -2.47; Zn -2.03 -2.51 -1.93; Zn -2.04 2.64 -1.97; O 2.65 1.79 -2.52"}, "rearranged structure": {"energy_over_the_lowest_site_eV": -0.387, "nearest_neighbours_A": "1 O at 2.02, 2 O at 2.19, 1 Zn at 2.91", "height_over_the_clean_slab's_outermost_atom_A": 1.58, "most_displaced_atom_of_the_slab": "O, by 1.97 Å, with its neighbours 1 Zn at 1.97, 1 Zn at 1.98, 1 Sn at 2.02 Å", "adatom's_Bader_charge_e": 1.33, "adatom's_Hirshfeld_moment_muB": 0.0, "highest_filled_and_lowest_empty_level_at_the_sampled_k_points_from_the_vacuum_eV": {"r²SCAN+rVV10": [-5.1, -3.84]}, "atoms_around_the_adatom_A": "Sn 0.00 0.00 0.00; O 0.00 1.93 -0.58; O 1.41 -0.40 -1.62; O -1.41 -0.40 -1.62; Zn 0.00 0.58 -2.85; Zn 1.58 -2.24 -2.04; Zn -1.58 -2.24 -2.04; Zn 1.39 2.73 -1.73; Zn -1.39 2.72 -1.74; Zn 3.21 0.15 -2.39; Zn -3.21 0.15 -2.39; O 0.00 -3.13 -2.57"}}, "in_the_other_searches": {"rev-vdW-DF2": {"lowest site": {"nearest_neighbours_A": "1 O at 2.15, 1 O at 2.39, 1 Zn at 2.74, 1 Zn at 2.98", "size_of_the_adatom's_moment_muB": 0.0}, "saddle of the easiest hop": {"nearest_neighbours_A": "1 O at 2.07, 1 Zn at 2.66", "size_of_the_adatom's_moment_muB": 0.0}}, "PBEsol": {"lowest site": {"nearest_neighbours_A": "1 O at 2.14, 1 O at 2.38, 1 Zn at 2.70, 1 Zn at 2.92", "size_of_the_adatom's_moment_muB": 0.0}, "saddle of the easiest hop": {"nearest_neighbours_A": "1 O at 2.06, 1 Zn at 2.63", "size_of_the_adatom's_moment_muB": 0.0}}}, "clean_surface": {"band_edges_on_a_Γ_centred_2x2_mesh_from_the_vacuum_eV": {"r²SCAN+rVV10": [-5.91, -4.65], "HSE06+D3(BJ)": [-6.7, -4.17]}, "the_same_at_the_k_points_of_the_adatom's_runs,_which_can_miss_the_edges": {"r²SCAN+rVV10": [-6.07, -4.2], "HSE06+D3(BJ)": [-6.86, -3.74]}}, "free_atom": {"moment_muB": {"r²SCAN+rVV10": 2.0, "rev-vdW-DF2": 2.0, "PBEsol": 2.0, "HSE06+D3(BJ)": 2.0}, "has_fractional_occupations_in": ["rev-vdW-DF2", "PBEsol"]}, "notes_on_the_results": {"doubts": ["The search met a structure in which the atom has gone beneath the surface, or displaced or reacted with its atoms, and which is 0.39 eV lower in r²SCAN+rVV10, 0.39 eV lower in rev-vdW-DF2 and 0.51 eV lower in PBEsol. So any barriers are those of a metastable adatom, and the barrier to that structure, which wasn't calculated, may be lower.", "In r²SCAN+rVV10, rev-vdW-DF2, PBEsol and HSE06+D3(BJ) the spin differs between a site and its saddle. The barrier assumes that it changes freely, and a crossing of the two states elsewhere on the path could lie higher."]}, "run_times": ["r²SCAN+rVV10 relaxation of a clean slab (128 atoms): 177 s on 16 vCPUs (AMD EPYC).", "search for sites and paths on the learned potential PET-MAD-S v1.6.0 (129 atoms): 421 s on 16 vCPUs (Intel Xeon).", "r²SCAN+rVV10 single points that steer the search in the DFT code, 16 runs (129 atoms): 14 to 36 s each on one H100.", "search for sites and paths on the learned potential PET-OMat-S v1.0.0, corrected to the DFT points so far, 13 runs (129 atoms): 182 to 741 s each on 16 vCPUs (AMD EPYC, Intel Xeon).", "r²SCAN+rVV10 points that settle a minimum, and its search for lower states, in the DFT code, 4 runs (129 atoms): 35 to 55 s each on one H100.", "r²SCAN+rVV10 points that settle a saddle, and its search for lower states, in the DFT code, 5 runs (129 atoms): 67 to 203 s each on one H100.", "r²SCAN+rVV10 single point of a clean slab, with the search for lower states, in the DFT code (128 atoms): 124 s on 16 vCPUs (AMD EPYC).", "r²SCAN+rVV10 states of a free atom in the DFT code (1 atoms): 113 s on 8 vCPUs (AMD EPYC).", "r²SCAN+rVV10 single point of a clean slab, for its band edges, in the DFT code (128 atoms): 7 s on one H200.", "r²SCAN+rVV10 single points for the adatom's vibrations in the DFT code, 2 runs (129 atoms): 24 to 36 s each on one H100.", "rev-vdW-DF2 relaxation of a clean slab, 2 runs (128 atoms): 33 to 136 s each on 16 vCPUs (AMD EPYC).", "rev-vdW-DF2 single point of a clean slab, with the search for lower states, in the DFT code (128 atoms): 88 s on 16 vCPUs (AMD EPYC).", "rev-vdW-DF2 states of a free atom in the DFT code (1 atoms): 86 s on 8 vCPUs (AMD EPYC).", "rev-vdW-DF2 points that settle a minimum, and its search for lower states, in the DFT code, 4 runs (129 atoms): 33 to 125 s each on one H100.", "rev-vdW-DF2 points that settle a saddle, and its search for lower states, in the DFT code, 5 runs (129 atoms): 38 to 136 s each on one H100.", "rev-vdW-DF2 single points that steer the search in the DFT code, 6 runs (129 atoms): 19 to 28 s each on one H100.", "PBEsol relaxation of a clean slab, 2 runs (128 atoms): 18 to 107 s each on 16 vCPUs (AMD EPYC).", "PBEsol single point of a clean slab, with the search for lower states, in the DFT code (128 atoms): 101 s on 16 vCPUs (AMD EPYC).", "PBEsol states of a free atom in the DFT code (1 atoms): 78 s on 8 vCPUs (AMD EPYC).", "PBEsol points that settle a minimum, and its search for lower states, in the DFT code, 4 runs (129 atoms): 30 to 64 s each on one H100.", "PBEsol points that settle a saddle, and its search for lower states, in the DFT code, 4 runs (129 atoms): 46 to 96 s each on one H100.", "PBEsol single points that steer the search in the DFT code, 8 runs (129 atoms): 15 to 29 s each on one H100.", "HSE06+D3(BJ) single point of a clean slab, with the search for lower states, in the DFT code (128 atoms): 51 s on one H200.", "HSE06+D3(BJ) states of a free atom in the DFT code (1 atoms): 126 s on 8 vCPUs (AMD EPYC).", "HSE06+D3(BJ) single point of a clean slab, for its band edges, in the DFT code (128 atoms): 11 s on one H200.", "HSE06+D3(BJ) single points, with the search for lower states, in the DFT code (129 atoms): 235 s on one H100."]}